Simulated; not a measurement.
{"formula": "TlInSe2", "space_group": "I4/mcm", "property": "the elastic constants, and the bulk, shear and Young's moduli, in a hybrid", "method": {"name": "small strains in a hybrid, starting from the crystal as relaxed in r²SCANh", "program": "dft", "run_in": "r²SCANh", "as_run": ["The DFT code strained the relaxed crystal in r²SCANh. Its stresses are corrected for a coarse k-mesh by runs of r²SCAN."], "by_quantity": ["bulk modulus: r²SCANh, Hill's mean"], "in_general": "The crystal is strained slightly along each independent direction, in the hybrid that relaxed it and its own magnetic order. Each cell's atoms are relaxed on a coarse k-mesh, and r²SCAN's change of stress on a fine one corrects for that, except in a magnetic or correlated insulator, or where a strain nearly closes r²SCAN's gap. The moduli are Hill's means at 0 K. The DFT code relaxes the crystal and each strained cell's atoms, and gives the stresses. Our own scripts combine them and fit the constants."}, "notes": ["The DFT code strained the relaxed crystal in r²SCANh. Its stresses are corrected for a coarse k-mesh by runs of r²SCAN."], "structure": {"cell": {"a": 8.17, "c": 6.892}, "sites": [["Tl", "4a", 0, 0, 0.25], ["In", "4b", 0, 0.5, 0.25], ["Se", "8h", 0.1702, 0.6702, 0]], "relaxed_in": "r²SCANh", "starting_structure": "a measured one from the Crystallography Open Database"}, "values": {"bulk_modulus_in_GPa": 28, "shear_modulus_in_GPa": 14, "Young's_modulus_in_GPa": 37}, "notes_on_the_results": {"notes": ["Elastic constants in GPa (atoms relaxed under strains of about 1%, x along a and y in the plane of a and b): C₁₁ = 43.7, C₁₂ = 16.9, C₁₃ = 15.0, C₃₃ = 82.9, C₄₄ = 11.8, C₆₆ = 11.2.", "A polycrystal, by Hill's mean: bulk modulus 28.4 GPa, shear modulus 14.3 GPa, Young's modulus 36.8 GPa, Poisson's ratio 0.28.", "Held at the hybrid's lattice and not its own, and with its atoms relaxed, r²SCAN gives a bulk modulus of 28.5 GPa and a shear modulus of 14.2 GPa."]}, "run_times": {"this_calculation": ["r²SCAN relaxation in a fixed cell for the elastic constants, 3 runs (8 atoms, 5×5×5 k-mesh): from 19 s (3 steps) to 36 s (5 steps) on 4 vCPUs (AMD EPYC), summing to 87 s.", "r²SCAN relaxation in a fixed cell for the elastic constants, 2 runs (8 atoms, 5×5×5 k-mesh, 7 steps): 20 to 21 s each on 16 vCPUs (AMD EPYC).", "r²SCANh relaxation in a fixed cell for the elastic constants, 4 runs (8 atoms, 3×3×3 k-mesh, 1 step): 29 s to 2.1 min each on 16 vCPUs, summing to 3.9 min.", "r²SCAN single point for the elastic constants, 8 runs (8 atoms): from 3 s (3×3×3 k-mesh) to 8 s (5×5×5 k-mesh) on 4 vCPUs (AMD EPYC), summing to 39 s.", "Together these used 81 vCPU-minutes."]}}